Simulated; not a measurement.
{"formula": "HfV2Al4", "space_group": "I4/mmm", "property": "magnetic moments under pressure", "method": {"name": "r²SCAN, from cells of slightly less and more volume with the shape and atoms relaxed, at 0 K", "program": "dft", "known_error": "In our tests of r²SCAN on three strongly magnetic metals, the net moment's fall with pressure was within 12% of the measured one in two of them, but three times too small in YFe₂, and in 29 crystals whose d ln m/d ln V was 1 or more, another meta-GGA found no magnetic order in half, and typically differed by a factor of two in the rest."}, "notes": ["The values leave out spin–orbit coupling."], "caution": "The crystal's structure or ground state is in some doubt; see the notes after the results.", "values": {"log_moment_slope_with_log_volume": 2.36, "hydrostatic_bulk_modulus_GPa": 125}, "structure": {"cell": {"a": 6.549, "c": 5.156}, "sites": [["Hf", "2a", 0, 0, 0], ["V", "4d", 0, 0.5, 0.25], ["Al", "8h", 0.3033, 0.3033, 0]], "relaxed_in": "r²SCAN", "starting_structure": "a calculated one, made by putting other elements into a structure from the Materials Project or the Crystallography Open Database and relaxing it with the learned potential PET-OMat"}, "ground_state": {"method": "r²SCAN", "program": "dft", "energy_above_hull_meV_per_atom": 0, "magnetic_order": "antiferromagnetic"}, "notes_on_the_results": {"notes": ["With 2% less and more volume (steps of 0.02 in ln V), and the shape and atoms relaxed, in the same magnetic order, the pressure changes by +2.60 and −2.39 GPa, which is a bulk modulus of 125 GPa. Each 1% of volume changes a by 0.32% and c by 0.37%.", "The integral of the spin density's size, which is 0.57 μB per atom, changes by −4.73% when squeezed and by +4.72% when stretched, so d ln m/d ln V is 2.36.", "The remaining notes are on the crystal's structure and ground state.", "Only some starts reach its moments, and DFT often gives such a metal moments that the real one lacks, so this one's may not be real."]}, "run_times": {"this_property": ["r²SCAN relaxation in a fixed cell, 5 runs (14 atoms, 384 k-points, spin-polarised): from 20 s to 34 s (both of those: 2 steps) on 16 vCPUs (Intel Xeon), summing to 2.4 min."]}}